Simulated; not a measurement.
{"material": "amorphous Hf₅₇Al₃₁Ti₆Zr₆ oxide", "nominal_atomic_percent": {"Al": 10.9, "Hf": 20.04, "O": 64.85, "Ti": 2.11, "Zr": 2.11}, "how_its_cells_were_made": "The learned potential PET-MAD-S 1.6 cooled 6 melts of about 100 atoms (starting temperature 4200 to 4400 K) at 92 to 98 K/ps, with its pressure corrected to DFT's, to 45% of their starting temperature, and then to 300 K in a few ps. VASP, in r²SCAN+rVV10 without spin, then relaxed each glass's atoms and volume at 0 K. Springs kept the hot anions from pairing. So fast a quench leaves more disorder than a real glass has, and the composition may really crystallise or unmix.", "cell": "Number 5 of 6. One cell's values scatter about the glass's.", "atoms_in_the_cell": {"Al": 10, "Hf": 20, "O": 65, "Ti": 2, "Zr": 3}, "structure": {"method": "A learned potential's quench, last relaxed in r²SCAN+rVV10 by our DFT code.", "cubic_cell_side_angstrom": 10.643, "positions_angstrom": {"Al": [[6.38, 4.2, 10.56], [7.72, 1.49, 10.08], [6.42, 3.25, 7.67], [4.16, 1.42, 7.16], [10.27, 7.71, 1.07], [5.33, 2.4, 4.93], [6.13, 9.72, 9.96], [5.25, 5.59, 6.03], [1.57, 10.07, 1.48], [0.95, 8.65, 3.78]], "Hf": [[0.08, 2.35, 9.99], [3.43, 4.24, 8.71], [9.41, 5.02, 7.48], [5.07, 10.59, 1.85], [3.69, 3.66, 1.26], [3.06, 6.0, 3.26], [2.97, 0.89, 9.87], [7.43, 10.51, 5.08], [4.49, 8.36, 5.0], [5.42, 6.96, 0.13], [6.88, 8.05, 7.36], [6.09, 5.04, 3.17], [1.56, 10.25, 6.92], [7.44, 8.48, 2.57], [0.85, 5.22, 0.08], [0.25, 2.07, 2.51], [8.82, 2.98, 5.14], [2.81, 0.71, 4.05], [1.52, 3.3, 5.39], [9.45, 5.48, 3.35]], "O": [[2.2, 3.52, 10.22], [4.78, 1.27, 3.51], [7.42, 10.57, 9.11], [2.44, 4.23, 6.98], [7.6, 6.47, 2.95], [6.83, 2.95, 9.41], [4.03, 2.32, 8.67], [8.44, 6.82, 7.67], [3.57, 7.45, 10.34], [1.98, 9.69, 10.35], [8.76, 1.06, 6.17], [9.0, 5.55, 5.33], [2.17, 5.88, 8.88], [4.64, 4.66, 10.35], [4.09, 4.15, 3.12], [10.29, 4.32, 9.24], [2.33, 5.31, 1.5], [10.5, 10.03, 8.01], [6.13, 3.59, 1.57], [9.14, 1.68, 8.93], [4.04, 6.88, 6.59], [1.31, 1.42, 8.76], [3.63, 2.17, 5.6], [7.91, 3.73, 6.92], [8.85, 8.63, 1.26], [8.36, 8.87, 4.33], [8.9, 1.94, 0.78], [0.15, 6.43, 6.88], [6.99, 5.79, 10.41], [0.51, 8.97, 5.53], [5.77, 4.15, 5.05], [2.6, 7.84, 4.01], [8.34, 9.28, 6.75], [10.49, 3.72, 3.93], [5.93, 8.2, 9.07], [2.01, 5.29, 4.81], [6.48, 6.87, 5.91], [0.93, 8.49, 1.94], [3.17, 10.2, 2.27], [0.21, 3.53, 1.13], [10.44, 3.5, 6.43], [3.18, 9.9, 5.39], [7.1, 10.6, 2.94], [5.25, 4.61, 7.61], [2.0, 2.5, 3.39], [3.8, 1.75, 0.94], [2.05, 8.29, 7.73], [4.59, 10.38, 10.34], [4.97, 6.27, 1.91], [9.24, 1.55, 3.52], [7.97, 3.92, 3.34], [0.98, 10.58, 3.24], [6.16, 8.82, 0.9], [10.15, 6.0, 1.49], [10.4, 7.22, 3.91], [3.33, 0.06, 7.87], [1.34, 1.21, 5.68], [1.0, 1.05, 0.82], [5.39, 8.89, 3.34], [4.75, 6.3, 4.34], [5.82, 1.84, 6.75], [7.01, 1.9, 4.53], [0.48, 7.26, 10.22], [6.56, 1.0, 0.74], [5.91, 9.55, 6.04]], "Ti": [[8.98, 0.18, 7.81], [2.09, 8.01, 9.54]], "Zr": [[9.54, 7.67, 5.76], [2.11, 6.33, 6.79], [7.54, 1.92, 2.36]]}}, "density": {"method": "The volume that VASP's r²SCAN+rVV10 gave after the learned potential's quench.", "known_error": "It was 4% from the measured density (root mean square) in 45 oxide glasses and dense films.", "g_per_cm3": 7.23}, "thermal_conductivity": {"method": "Calculated by the harmonic theory of Allen and Feldman, in r²SCAN+rVV10 without spin, by our plane-wave PAW DFT code. That relaxed the cell's atoms again at its volume, to 0.003 eV/Å, and found its force constants by perturbation theory, at 500 eV and Γ. They were interpolated to 4×4×4 wavevectors, with the long-ranged forces of the Born charges. A mode's diffusivity sums its couplings to the others by the heat flux, and we gave that sum's delta function a Gaussian's standard deviation of 1.2 meV, which is four spacings of the lower half of the modes. The modes have Bose–Einstein statistics, and the structure is frozen at every temperature. Anharmonicity, the long free paths of sound waves, any electrons' heat and a film's interfaces are left out.", "known_error": "It usually reads low, and it failed its check on films. For about 55 bulk oxide glasses at room temperature, it gave a median 0.8 of the measured value, and 0.65 to 1.1 for eight in ten. About a quarter of those were measured as diffusivities, which we multiplied by our own heat capacities. For 19 oxide and nitride films the median was 0.8 too, but that range was 0.5 to 1.6, and it predicted the changes between one laboratory's films no better than assuming none. In–Zn and In–Ga–Zn oxides read 0.45 to 0.75, and no oxide of Hf or Zr could be checked. Other temperatures are nearly unchecked, and the cold values can be much lower still, as Si₃N₄'s was at 100 K.", "at_300_k_w_per_m_k": 0.841, "along_x_y_and_z_at_300_k_w_per_m_k": [0.817, 0.825, 0.881], "by_temperature_w_per_m_k": {"100 K": 0.369, "150 K": 0.534, "200 K": 0.667, "250 K": 0.767, "300 K": 0.841, "400 K": 0.936, "500 K": 0.991, "600 K": 1.02}}, "dielectric_response": {"method": "Perturbation theory in r²SCAN+rVV10 by our DFT code, on a shifted 2×2×2 mesh, with the ions' part from the harmonic modes at Γ. One soft mode can dominate that part in a cell.", "known_error": "These weren't themselves checked against measurements. In 356 oxide cells both constants were a median 2% above those of a method in VASP, whose static constant erred by about 25% against measured oxides. That one was 1.6 to 1.8 times too high for five of nine films with much La or Zr, and only 0.4 to 0.6 of the four highest measured constants, those of Nb₂O₅, SrTa₂O₆, LaLuO₃ and a bismuth borate.", "electronic_dielectric_constant": 4.01, "static_dielectric_constant": 18.1, "mean_born_charges_e": {"Al": 2.96, "Hf": 4.9, "O": -2.33, "Ti": 4.56, "Zr": 4.96}}, "run_times": ["r²SCAN+rVV10 relaxation, perturbation theory with a field and Allen–Feldman sums in our DFT code (100 atoms): 641 s on 16 vCPUs (AMD EPYC)."]}